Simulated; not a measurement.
{"formula": "Ni6Pt5Ga", "space_group": "Immm", "property": "orbital make-up of the electronic states", "method": {"name": "r²SCAN, with Löwdin's projections of the states", "program": "our DFT code", "known_error": "In our tests on 61 crystals, our DFT code and VASP agreed within 0.05 eV on a centre and 1 point on a share nine times in ten, but another choice of orbitals often changes a share by 10 to 60% of itself, and typically moves a centre by 0.1 eV, or by 0.3 for an early metal's d and 0.7 for a metal's p."}, "notes": ["Our DFT code projects the states on free atoms' orbitals, made orthogonal by Löwdin's method, and our own script averages over energy, so counts and shares are approximate.", "A shell's centre is the mean energy of the middle 80% of its filled states, over all its element's atoms, and its marks are the means around their 10% and 90% points. Its count includes its share of the bonds, so a formally empty shell has one too.", "Energies are from the Fermi level, and states are counted down to −12 eV, or −17 for Ga 4s and Ga 4p. A shell may have gaps between its marks, so its centre is a mean and needn't be a level. Weight in a distant band can pull a mark far out, and the centre too.", "Densities of states are of both spins, and are converged to about 5%, except beside narrow peaks and in dips. Those at the Fermi level are averaged over about 0.1 eV, so beside a steep edge they take in its tail.", "The rest of the states lies in shells that aren't named, such as most elements' outer s, or in no orbital, as between the atoms. Most metals' empty p shells aren't projected on, so their neighbours' counts and shares take in part of that weight.", "These states are calculated without spin–orbit coupling, which would split Pt 5d.", "The remaining notes are on the crystal's structure and ground state.", "r²SCAN can give a metal moments that are too large, or that the real one lacks, and can choose the wrong order."], "structure": {"cell": {"a": 3.778, "b": 7.284, "c": 11.287}, "sites": [["Ni", "4g", 0, 0.2458, 0], ["Ni", "8l", 0, 0.2505, 0.3333], ["Pt", "2b", 0, 0.5, 0.5], ["Pt", "4i", 0, 0, 0.1688], ["Pt", "4j", 0.5, 0, 0.342], ["Ga", "2c", 0.5, 0.5, 0]], "relaxed_in": "r²SCAN", "starting_structure": "a calculated one from the Alexandria database"}, "values": {"filled_shells": {"Ni 3d": {"electrons_per_atom": 8.8, "centre_eV": -2.0, "lower_mark_eV": -4.3, "upper_mark_eV": -0.6}, "Pt 5d": {"electrons_per_atom": 9.0, "centre_eV": -3.79, "lower_mark_eV": -6.0, "upper_mark_eV": -1.0}, "Ga 4s": {"electrons_per_atom": 1.2, "centre_eV": -7.81, "lower_mark_eV": -10.0, "upper_mark_eV": -2.9}, "Ga 4p": {"electrons_per_atom": 2.5, "centre_eV": -4.52, "lower_mark_eV": -7.5, "upper_mark_eV": -1.4}}, "states_at_the_fermi_level_per_eV_per_atom": 1.07, "mean_states_per_eV_per_atom_in_ranges_from_the_fermi_level": {"−1.5 to 0 eV": 1.58, "−0.3 to 0 eV": 1.01, "0 to 0.3 eV": 1.04, "0 to 1.5 eV": 0.55}, "shares_at_the_fermi_level_percent": {"Ni 3d": 67, "Pt 5d": 24, "Ga 4p": 2, "the rest": 6}, "states_at_the_fermi_level_per_eV_per_atom_of_its_element": {"Ni 3d": 1.45, "Pt 5d": 0.62, "Ga 4s": 0.054, "Ga 4p": 0.23}}, "ground_state": {"method": "r²SCAN", "program": "our DFT code", "energy_above_hull_meV_per_atom": 36, "magnetic_order": "ferromagnetic"}, "notes_on_the_results": {"notes": ["Within 1.5 eV of the Fermi level the density of states, per eV and atom and averaged over about 0.1 eV, is highest (2.38) at −1.10 eV. Within 1.5 eV of the Fermi level it is lowest (0.27) at +1.25 eV."]}, "run_times": {"this_property": ["Our DFT code, r²SCAN single point with density of states (12 atoms, 11×11×11 k-mesh, 20×20×20 k-mesh for the density of states, spin-polarised): 5.2 min on 16 vCPUs (AMD EPYC)."]}}